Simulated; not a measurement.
{"series": "Ions by the loss of F from MF(NH2)2, in the gas", "what_changes": "the central atom, M", "about": "These values are gathered from the members' own records, and the series may have further members that aren't given here. A pair of members is compared in the methods that have both. The methods disagree on it if two put it in opposite orders, each by more than any stated margin, and it's otherwise too close to tell if one is within that margin. Signs are counted likewise. A percentage is null where the mean size is within the margin. Agreement between methods doesn't show that they're right.", "quantities": [{"quantity": "the threshold at 0 K of dissociative attachment, with the electron on what is lost, in eV", "methods_and_checks": ["A threshold is the least energy that an electron has to bring for the parts at rest, with no barrier or resonance calculated, and a negative one means that the step gives out energy. Single points in PySCF, in a triple-zeta basis with diffuse functions (quadruple zeta for CCSD(T)), on ωB97X-D3(BJ) structures, with a shared spin–orbit shift and, unless the value is vertical, zero-point energy. A member may never have been made. Each ion has the lowest form that any start reached. Other isomers weren't searched for, and may lie lower. Thresholds of attachment aren't checked against measurements."], "members": [{"member": "e⁻ + BF(NH2)2 → B(NH2)2 + F⁻", "ωB97M-V": 3.94, "PBE0-D3(BJ)": 3.79, "r²SCAN-D4": 3.74, "B2GP-PLYP-D3(BJ)": 3.81, "CCSD(T)": 3.88}, {"member": "e⁻ + AlF(NH2)2 → Al(NH2)2 + F⁻", "ωB97M-V": 3.62, "PBE0-D3(BJ)": 3.39, "r²SCAN-D4": 3.45, "B2GP-PLYP-D3(BJ)": 3.49, "CCSD(T)": 3.57}, {"member": "e⁻ + InF(NH2)2 → In(NH2)2 + F⁻", "ωB97M-V": 1.58, "PBE0-D3(BJ)": 1.51, "r²SCAN-D4": 1.5, "B2GP-PLYP-D3(BJ)": 1.5, "CCSD(T)": 1.61}, {"member": "e⁻ + SiF(NH2)2 → Si(NH2)2 + F⁻", "ωB97M-V": 1.06, "PBE0-D3(BJ)": 1.34, "r²SCAN-D4": 1.5, "B2GP-PLYP-D3(BJ)": 1.2, "CCSD(T)": 1.19}, {"member": "e⁻ + GeF(NH2)2 → Ge(NH2)2 + F⁻", "ωB97M-V": -0.12, "PBE0-D3(BJ)": 0.05, "r²SCAN-D4": 0.15, "B2GP-PLYP-D3(BJ)": -0.09, "CCSD(T)": -0.08}, {"member": "e⁻ + SnF(NH2)2 → Sn(NH2)2 + F⁻", "ωB97M-V": -0.21, "PBE0-D3(BJ)": -0.07, "r²SCAN-D4": 0.07, "B2GP-PLYP-D3(BJ)": -0.3, "CCSD(T)": -0.22}], "agreement": {"margin": 0.05, "all methods": {"on_each_member's_sign": {"agree": 4, "disagree": 2}, "on_each_pair's_order": {"agree": 14, "disagree": 0, "too_close_to_tell": 1}}, "PBE0-D3(BJ) against ωB97M-V": {"on_each_member's_sign": {"agree": 5, "disagree": 0, "too_close_to_tell": 1}, "on_each_pair's_order": {"agree": 15, "disagree": 0}, "mean_difference": 0.0233, "mean_absolute_difference_as_percent_of_the_mean_size": 9.9, "mean_absolute_difference_in_changes_between_members_as_percent_of_their_mean_size": 11.4}, "r²SCAN-D4 against ωB97M-V": {"on_each_member's_sign": {"agree": 4, "disagree": 2}, "on_each_pair's_order": {"agree": 14, "disagree": 0, "too_close_to_tell": 1}, "mean_difference": 0.09, "mean_absolute_difference_as_percent_of_the_mean_size": 13.7, "mean_absolute_difference_in_changes_between_members_as_percent_of_their_mean_size": 15.1}, "B2GP-PLYP-D3(BJ) against ωB97M-V": {"on_each_member's_sign": {"agree": 6, "disagree": 0}, "on_each_pair's_order": {"agree": 15, "disagree": 0}, "mean_difference": -0.0433, "mean_absolute_difference_as_percent_of_the_mean_size": 5.7, "mean_absolute_difference_in_changes_between_members_as_percent_of_their_mean_size": 5.7}, "CCSD(T) against ωB97M-V": {"on_each_member's_sign": {"agree": 6, "disagree": 0}, "on_each_pair's_order": {"agree": 15, "disagree": 0}, "mean_difference": 0.0133, "mean_absolute_difference_as_percent_of_the_mean_size": 3.0, "mean_absolute_difference_in_changes_between_members_as_percent_of_their_mean_size": 3.9}}}, {"quantity": "the threshold at 0 K of dissociative ionisation, in eV", "methods_and_checks": ["A threshold is the least energy that an electron has to bring for the parts at rest, with no barrier or resonance calculated, and a negative one means that the step gives out energy. Single points in PySCF, in a triple-zeta basis with diffuse functions (quadruple zeta for CCSD(T)), on ωB97X-D3(BJ) structures, with a shared spin–orbit shift and, unless the value is vertical, zero-point energy. A member may never have been made. Each ion has the lowest form that any start reached. Other isomers weren't searched for, and may lie lower. The check that follows covers only the members that are marked as within it. On 16 measured thresholds of dissociative ionisation (of halomethanes, three hydrides and three carbonyls), ωB97M-V is off by a mean of 0.25 eV (2.1%), which passes the limit of 3% that was set beforehand, as do its trends."], "members": [{"member": "e⁻ + BF(NH2)2 → B(NH2)2⁺ + F + 2 e⁻", "ωB97M-V": 12.92, "PBE0-D3(BJ)": 12.9, "r²SCAN-D4": 12.98, "B2GP-PLYP-D3(BJ)": 12.94, "CCSD(T)": 13.05}, {"member": "e⁻ + AlF(NH2)2 → Al(NH2)2⁺ + F + 2 e⁻", "ωB97M-V": 13.42, "PBE0-D3(BJ)": 13.32, "r²SCAN-D4": 13.5, "B2GP-PLYP-D3(BJ)": 13.45, "CCSD(T)": 13.57}, {"member": "e⁻ + InF(NH2)2 → In(NH2)2⁺ + F + 2 e⁻", "ωB97M-V": 11.55, "PBE0-D3(BJ)": 11.38, "r²SCAN-D4": 11.56, "B2GP-PLYP-D3(BJ)": 11.51, "CCSD(T)": 11.64}, {"member": "e⁻ + SiF(NH2)2 → Si(NH2)2⁺ + F + 2 e⁻", "ωB97M-V": 12.67, "PBE0-D3(BJ)": 12.64, "r²SCAN-D4": 12.75, "B2GP-PLYP-D3(BJ)": 12.69, "CCSD(T)": 12.81}, {"member": "e⁻ + GeF(NH2)2 → Ge(NH2)2⁺ + F + 2 e⁻", "ωB97M-V": 11.9, "PBE0-D3(BJ)": 11.81, "r²SCAN-D4": 11.94, "B2GP-PLYP-D3(BJ)": 11.9, "CCSD(T)": 12.0}, {"member": "e⁻ + SnF(NH2)2 → Sn(NH2)2⁺ + F + 2 e⁻", "ωB97M-V": 11.62, "PBE0-D3(BJ)": 11.5, "r²SCAN-D4": 11.67, "B2GP-PLYP-D3(BJ)": 11.5, "CCSD(T)": 11.66}], "agreement": {"margin": 0.05, "all methods": {"on_each_member's_sign": {"agree": 6, "disagree": 0}, "on_each_pair's_order": {"agree": 14, "disagree": 0, "too_close_to_tell": 1}}, "PBE0-D3(BJ) against ωB97M-V": {"on_each_member's_sign": {"agree": 6, "disagree": 0}, "on_each_pair's_order": {"agree": 15, "disagree": 0}, "mean_difference": -0.0883, "mean_absolute_difference_as_percent_of_the_mean_size": 0.7, "mean_absolute_difference_in_changes_between_members_as_percent_of_their_mean_size": 7.3}, "r²SCAN-D4 against ωB97M-V": {"on_each_member's_sign": {"agree": 6, "disagree": 0}, "on_each_pair's_order": {"agree": 15, "disagree": 0}, "mean_difference": 0.0533, "mean_absolute_difference_as_percent_of_the_mean_size": 0.4, "mean_absolute_difference_in_changes_between_members_as_percent_of_their_mean_size": 3.4}, "B2GP-PLYP-D3(BJ) against ωB97M-V": {"on_each_member's_sign": {"agree": 6, "disagree": 0}, "on_each_pair's_order": {"agree": 14, "disagree": 0, "too_close_to_tell": 1}, "mean_difference": -0.015, "mean_absolute_difference_as_percent_of_the_mean_size": 0.3, "mean_absolute_difference_in_changes_between_members_as_percent_of_their_mean_size": 6.8}, "CCSD(T) against ωB97M-V": {"on_each_member's_sign": {"agree": 6, "disagree": 0}, "on_each_pair's_order": {"agree": 14, "disagree": 0, "too_close_to_tell": 1}, "mean_difference": 0.108, "mean_absolute_difference_as_percent_of_the_mean_size": 0.9, "mean_absolute_difference_in_changes_between_members_as_percent_of_their_mean_size": 5.2}}}, {"quantity": "the threshold at 0 K of dissociative attachment, with the electron on what remains, in eV", "methods_and_checks": ["A threshold is the least energy that an electron has to bring for the parts at rest, with no barrier or resonance calculated, and a negative one means that the step gives out energy. Single points in PySCF, in a triple-zeta basis with diffuse functions (quadruple zeta for CCSD(T)), on ωB97X-D3(BJ) structures, with a shared spin–orbit shift and, unless the value is vertical, zero-point energy. A member may never have been made. Each ion has the lowest form that any start reached. Other isomers weren't searched for, and may lie lower. Thresholds of attachment aren't checked against measurements."], "members": [{"member": "e⁻ + BF(NH2)2 → B(NH2)2⁻ + F", "ωB97M-V": 7.22, "PBE0-D3(BJ)": 7.11, "r²SCAN-D4": 7.15, "B2GP-PLYP-D3(BJ)": 7.19, "CCSD(T)": 7.07}, {"member": "e⁻ + AlF(NH2)2 → Al(NH2)2⁻ + F", "ωB97M-V": 5.83, "PBE0-D3(BJ)": 5.67, "r²SCAN-D4": 5.86, "B2GP-PLYP-D3(BJ)": 5.89, "CCSD(T)": 5.83}, {"member": "e⁻ + InF(NH2)2 → In(NH2)2⁻ + F", "ωB97M-V": 3.11, "PBE0-D3(BJ)": 3.03, "r²SCAN-D4": 3.08, "B2GP-PLYP-D3(BJ)": 3.03, "CCSD(T)": 3.07}, {"member": "e⁻ + SnF(NH2)2 → Sn(NH2)2⁻ + F", "ωB97M-V": 3.06, "PBE0-D3(BJ)": 3.01, "r²SCAN-D4": 3.17, "B2GP-PLYP-D3(BJ)": 3.01, "CCSD(T)": 3.01}], "agreement": {"margin": 0.05, "all methods": {"on_each_member's_sign": {"agree": 4, "disagree": 0}, "on_each_pair's_order": {"agree": 5, "disagree": 1}}, "PBE0-D3(BJ) against ωB97M-V": {"on_each_member's_sign": {"agree": 4, "disagree": 0}, "on_each_pair's_order": {"agree": 5, "disagree": 0, "too_close_to_tell": 1}, "mean_difference": -0.1, "mean_absolute_difference_as_percent_of_the_mean_size": 2.1, "mean_absolute_difference_in_changes_between_members_as_percent_of_their_mean_size": 2.4}, "r²SCAN-D4 against ωB97M-V": {"on_each_member's_sign": {"agree": 4, "disagree": 0}, "on_each_pair's_order": {"agree": 5, "disagree": 0, "too_close_to_tell": 1}, "mean_difference": 0.01, "mean_absolute_difference_as_percent_of_the_mean_size": 1.2, "mean_absolute_difference_in_changes_between_members_as_percent_of_their_mean_size": 3.9}, "B2GP-PLYP-D3(BJ) against ωB97M-V": {"on_each_member's_sign": {"agree": 4, "disagree": 0}, "on_each_pair's_order": {"agree": 5, "disagree": 0, "too_close_to_tell": 1}, "mean_difference": -0.025, "mean_absolute_difference_as_percent_of_the_mean_size": 1.1, "mean_absolute_difference_in_changes_between_members_as_percent_of_their_mean_size": 2.9}, "CCSD(T) against ωB97M-V": {"on_each_member's_sign": {"agree": 4, "disagree": 0}, "on_each_pair's_order": {"agree": 5, "disagree": 0, "too_close_to_tell": 1}, "mean_difference": -0.06, "mean_absolute_difference_as_percent_of_the_mean_size": 1.2, "mean_absolute_difference_in_changes_between_members_as_percent_of_their_mean_size": 3.0}}}]}